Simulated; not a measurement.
{"formula": "CaICl", "space_group": "C2/m", "property": "spin–orbit splittings at the band edges", "method": {"name": "r²SCAN with spin–orbit coupling", "program": "dft", "known_error": "In our tests on 11 semiconductors with no atom heavier than tellurium, r²SCAN's split-off energies were typically 5% under the measured ones (in Carrier and Wei, arXiv:cond-mat/0403409), while its gaps are usually too narrow, and its spin splittings have had only one test against measurement (Sakano et al., arXiv:1205.3005)."}, "notes": ["The bands, and so the gap, were made self-consistent with spin–orbit coupling, with no atom moved.", "The crystal has an inversion, which with time reversal keeps every level twofold, so no band's spins are split.", "Coordinates of k are in the reciprocal axes of the conventional cell.", "The remaining notes are on the crystal's structure and ground state.", "The gap of a halide in r²SCAN+rVV10 is typically 25 to 35% too narrow, by our tests.", "With spin–orbit coupling a gap in r²SCAN+rVV10 is usually too narrow, so it needn't be nearer the real one than the gap without."], "structure": {"cell": {"a": 13.875, "b": 4.314, "c": 7.322, "beta": 110.64}, "sites": [["Ca", "4i", 0.2473, 0, 0.2606], ["I", "4i", 0.1083, 0, 0.8204], ["Cl", "4i", 0.3514, 0, 0.6546]], "relaxed_in": "r²SCAN+rVV10", "starting_structure": "a calculated one from the Alexandria database"}, "values": {"r²SCAN_gap_without_the_coupling_eV": 4.57, "r²SCAN_gap_with_the_coupling_eV": 4.31, "valence_top_at": "Γ", "conduction_bottom_at": "zone-boundary point k = (1, 0, 0)", "valence_spin_splitting_meV": 0, "valence_spin_splitting_coefficient_α_eV_Å": 0, "conduction_spin_splitting_meV": 0, "conduction_spin_splitting_coefficient_α_eV_Å": 0}, "ground_state": {"method": "r²SCAN+rVV10", "program": "dft", "energy_above_hull_meV_per_atom": 21, "magnetic_order": "none"}, "notes_on_the_results": {"notes": ["Without the coupling, neither edge is a threefold level that lies clear of the other bands, so no split-off energy is given.", "The remaining notes are on the crystal's structure and ground state.", "The crystal's relaxation began in space group P-1 with 6 atoms in the primitive cell, and ended within 0.03 Å of the higher symmetry of space group C2/m."]}, "run_times": {"this_property": ["r²SCAN single point, 2 runs (6 atoms): 7 s (48 k-points) and 10 s (200 k-points) on 4 vCPUs (Intel Xeon).", "r²SCAN single point with band energies, 3 runs (6 atoms, 48 k-points): from 7 s (bands at 10 k-points) to 20 s (bands at 108 k-points) on 4 vCPUs (Intel Xeon), summing to 36 s.", "r²SCAN+SOC single point with band energies (6 atoms, 48 k-points, with a search for the band edges over many further k-points): 9 s on 16 vCPUs (Intel Xeon).", "Together these used 5.9 vCPU-minutes."]}}